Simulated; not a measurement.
{"formula": "NbPd5Al4", "space_group": "P4/mmm", "property": "relaxed structure and formation energy", "method": {"name": "r²SCAN", "program": "dft", "known_error": "On alloys and other crystals with few anions or none in our tests, it missed measured formation enthalpies by 0.05 eV per atom and volumes by 1.5% on average. Its competing phases and elements may have used any of our builds. Put on one zero, their energies agreed within 0.13 meV per atom in nine of ten, but about one magnetic run in fifty ended in another state."}, "notes": ["A learned potential took the relaxation's first steps, and DFT finished it. No distortion of lower symmetry was looked for, except any that an order of spins or orbitals brings, so the crystal may be unstable against one.", "The hull is built from a list of measured and predicted phases of these elements, in the same method. Most of those were relaxed by a learned potential and then loosely by DFT, which in a few left the potential's cell as it was.", "In our tests the cohesive energies of 22 transition metals missed by 0.4 eV per atom on average, and a compound carries its elements' errors in proportion.", "The states at the Fermi level are averaged over about 0.1 eV.", "A label such as Pd1 counts that element's sites, in the structure's order.", "The formation energy is relative to bcc Nb, fcc Pd (ferromagnetic in r²SCAN, unlike the real metal; the moments lower that metal by about 10 meV per Pd atom) and fcc Al.", "Our list of phases has no other structure of this formula, so none was compared."], "values": {"formation_energy_eV_per_atom": -0.77, "energy_above_hull_meV_per_atom": 40, "cohesive_energy_eV_per_atom": 4.9, "band_gap_eV": 0.0, "states_at_fermi_level_per_eV_per_atom": 0.43, "unenhanced_sommerfeld_coefficient_mJ_per_K2_per_mol_of_atoms": 1.01, "density_g_per_cm3": 8.35, "volume_Å3_per_atom": 14.58, "magnetic_order": "none", "dimensions_of_bonding": 3, "is_polar": false, "nearest_neighbours_Å": {"Pd–Al": 2.59, "Nb–Pd": 2.89}, "neighbours": {"Nb": "8 Pd at 2.89 Å and 4 Nb at 2.96 Å [cuboctahedron]", "Pd1": "8 Al at 2.63 Å and 4 Pd at 2.96 Å", "Pd2": "4 Al at 2.59 Å, 4 Nb at 2.89 Å and 4 Pd at 2.96 Å", "Pd3": "8 Al at 2.64 Å and 4 Pd at 2.96 Å", "Al1": "8 Pd (4 at 2.59 and 4 at 2.64 Å) and 4 Al at 2.96 Å", "Al2": "8 Pd (4 at 2.63 and 4 at 2.64 Å) and 4 Al at 2.96 Å"}, "shortest_distances_of_other_pairs_Å": {"Nb–Al": 3.51}, "lowest_mixture_of_other_formulas": [{"formula": "PdAl", "space_group": "P2_13", "share_of_atoms": 0.65, "formation_energy_eV_per_atom": -0.926, "structure_is_from": "the Materials Project"}, {"formula": "Pd5Al3", "space_group": "Pbam", "share_of_atoms": 0.2, "formation_energy_eV_per_atom": -0.853, "structure_is_from": "the Materials Project"}, {"formula": "Nb2Pd", "space_group": "Fmmm", "share_of_atoms": 0.15, "formation_energy_eV_per_atom": -0.244, "structure_is_from": "the Materials Project"}], "energy_above_that_mixture_meV_per_atom": 40}, "structure": {"cell": {"a": 2.961, "c": 16.626}, "sites": [["Nb", "1a", 0, 0, 0], ["Pd", "1d", 0.5, 0.5, 0.5], ["Pd", "2h", 0.5, 0.5, 0.1196], ["Pd", "2h", 0.5, 0.5, 0.3074], ["Al", "2g", 0, 0, 0.2109], ["Al", "2g", 0, 0, 0.4038]], "relaxed_in": "r²SCAN", "before_relaxation": {"source": "a calculated one from the Alexandria database", "space_group": "P4/mmm", "cell": {"a": 3.001, "c": 16.592}, "sites": [["Nb", "1a", 0, 0, 0], ["Pd", "1d", 0.5, 0.5, 0.5], ["Pd", "2h", 0.5, 0.5, 0.1191], ["Pd", "2h", 0.5, 0.5, 0.3074], ["Al", "2g", 0, 0, 0.2108], ["Al", "2g", 0, 0, 0.4044]]}}, "notes_on_the_results": {"notes": ["No lower state came from starting with parallel or opposed spins."]}, "run_times": {"relaxation_and_ground_state": ["The learned potential PET-MAD, first guess at the structure, which DFT may not use (10 atoms): 13 s on 4 vCPUs (Intel Xeon).", "r²SCAN single point, 6 runs (10 atoms): from 14 s (64 k-points, spin-polarised) to 27 s (576 k-points) on 4 vCPUs (Intel Xeon), summing to 2.1 min.", "r²SCAN single point, 4 runs (20 atoms, 144 k-points, spin-polarised, light settings): 7 to 32 s each on 16 vCPUs, summing to 53 s.", "r²SCAN relaxation, 2 runs (10 atoms): 6 s (324 k-points, 7 steps) and 18 s (576 k-points, 5 steps) on 16 vCPUs.", "r²SCAN single point with band energies (10 atoms, 507 k-points, bands at 169 k-points): 5 s on 16 vCPUs (AMD EPYC).", "Together these used 31 vCPU-minutes."]}}